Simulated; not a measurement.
{"formula": "RbCl", "space_group": "Fm-3m", "property": "the gap's shift by zero-point motion and by warming, and its slope", "method": {"name": "the gap with temperature, starting from the crystal as relaxed in r²SCAN+rVV10", "program": "VASP 6.6.1; our DFT code; the learned potential PET-OMAD; the learned potential PET-MAD", "settings": {"functional": "r2SCAN"}, "run_in": "r²SCAN", "by_quantity": ["band gap: r²SCAN+rVV10's gap plus its shift to 300 K, by r²SCAN's harmonic phonons, and in part a learned potential's expansion of a structure that it relaxed and DFT didn't", "slope of the gap with temperature, zero-point shift of the gap: r²SCAN's harmonic phonons, and in part a learned potential's expansion of a structure that it relaxed and DFT didn't"], "in_general": "Second-order perturbation theory (Allen, Heine and Cardona, non-adiabatic) shifts the ground state's band edges by PBEsol's or r²SCAN's harmonic phonons, corrected for long polar waves. Thermal expansion comes from a learned potential, which relaxes the crystal itself, and its effect from the ground state's method. Anharmonicity, spin–orbit coupling and excitons are omitted. PBE's zero-point shifts mostly lie within 25% of measured ones (Miglio and others, 2020), and slopes are usually too gentle. A run that names no functional takes r²SCAN where the tool allows that for the crystal, and otherwise PBEsol. In our tests on 15 crystals, r²SCAN's zero-point shifts were 40% over measured ones at the median. PBEsol's shifts are ABINIT's or Quantum ESPRESSO 7.5's, with our own pseudopotentials. r²SCAN's are VASP's, from displaced supercells. Our scripts join the sums and work out α, the expansion, supercells' force constants and, outside ABINIT, the longest waves."}, "caution": "Some of these results are doubtful; see the notes after them.", "values": {"zero-point_shift_of_the_gap_with_r²SCAN's_phonons_in_meV": -316, "shift_of_the_gap_at_300_K_from_the_static_crystal's_with_r²SCAN's_phonons_in_meV": -746, "change_of_the_gap_with_temperature_near_300_K_with_r²SCAN's_phonons_in_meV/K": -1.912, "change_of_the_gap_with_temperature_near_300_K_at_a_fixed_lattice_with_r²SCAN's_phonons_in_meV/K": -1.556, "zero-point_shift_of_the_gap_at_a_fixed_lattice_with_r²SCAN's_phonons_in_meV": -288, "shift_of_the_gap_at_300_K_at_a_fixed_lattice_with_r²SCAN's_phonons_in_meV": -629, "band_gap_at_300_K_with_r²SCAN's_phonons_in_eV": 4.78, "Fröhlich_coupling_α_of_the_more_strongly_coupled_carrier_with_r²SCAN's_phonons": 9.4}, "structure": {"cell": {"a": 6.547}, "sites": [["Rb", "4a", 0, 0, 0], ["Cl", "4b", 0.5, 0.5, 0.5]], "relaxed_in": "r²SCAN+rVV10", "starting_structure": "a measured one from the Crystallography Open Database"}, "notes_on_the_results": {"notes": ["The gap with temperature, by the non-adiabatic theory of Allen, Heine and Cardona in VASP, with r²SCAN's electrons and harmonic phonons in the ground state's own cell. Between the ground state's band edges this calculation has a gap of 5.65 eV.", "At a fixed lattice, zero-point motion moves the valence edge (at Γ) by +196 meV and the conduction edge (at Γ) by −92, and so the gap by −288. At 300 K these are +420, −209 and −629 meV.", "For comparison, the long-range field of polar phonons alone would bind a hole by 210 meV (α = 9.4, with ⟨√m⟩² = 3.1 electron masses), and an electron by 78 meV (α = 3.5, with ⟨√m⟩² = 0.43 electron masses). That is Fröhlich's αħω, with ε∞ = 2.3, ε₀ = 4.5 and a mean polar phonon of 22 meV. The Born charges and ε∞ are by perturbation theory in our DFT code, with r²SCAN.", "The phonons' mean energy is 12 meV. The atoms' root mean square displacements along one axis at 0 and 300 K are, in pm: Cl 6.8 and 16.8; Rb 5.6 and 16.5.", "The thermal expansion is by the quasi-harmonic approximation to first order, in the learned potential PET-OMAD, on a structure that the potential relaxed and DFT didn't. Put on the ground state's own cell, it changes the volume by +0.85% at 0 K and +3.70% at 300 K. In r²SCAN+rVV10 that moves the gap by −28 and −117 meV, with a slope of −0.357 meV/K near 300 K. A second learned potential, PET-MAD, gives its own expansion, likewise of a structure that it relaxed, by which the gap in r²SCAN+rVV10 moves by −25 and −98 meV, with a slope of −0.299 meV/K. Such potentials' expansions are typically 10 to 20% off measurement.", "In all, the gap lies −316 meV from the static crystal's at 0 K, and −746 meV at 300 K. Near 300 K it changes by −1.912 meV/K: −1.556 by vibrations and −0.357 by expansion. With r²SCAN+rVV10's static gap of 5.53 eV, that leaves 4.78 eV at 300 K.", "The phonons were calculated in one supercell, of 54 atoms and with one wave vector for its electrons, and interpolated to a mesh of 24×24×24, with a correction for longer polar waves. Halving that mesh moves the shifts at 0 and 300 K by 26 and 9 meV, and the slope by 0.17 meV/K. A hole couples so strongly that it may well trap itself, which this theory leaves out. The sum's broadening, of 20 meV, makes the polar phonons' part of the slope a tenth or two too steep."], "on_the_method": {"caveats": ["A hole couples so strongly that it may well trap itself, which this theory leaves out.", "A second learned potential, PET-MAD, gives its own expansion, likewise of a structure that it relaxed, by which the gap in r²SCAN+rVV10 moves by −25 and −98 meV, with a slope of −0.299 meV/K. Such potentials' expansions are typically 10 to 20% off measurement."]}}, "run_times": {"this_calculation": ["Our DFT code, r²SCAN single point (2 atoms, 5×5×5 k-mesh): 1 s on 4 vCPUs (Intel Xeon).", "Our DFT code, r²SCAN DFPT permittivity and Born charges with their ground state (2 atoms, 5×5×5 k-mesh): 4 s on 4 vCPUs (Intel Xeon).", "The learned potential PET-OMAD, relaxation, and quasi-harmonic phonons in supercells (2-atom unit cell): 33 s on 4 vCPUs (AMD EPYC).", "Our DFT code, r²SCAN+rVV10 single point, 7 runs (2 atoms, 8×8×8 k-mesh): 2 to 3 s each on 4 vCPUs (Intel Xeon), summing to 17 s.", "Our DFT code, r²SCAN+rVV10 single point with band energies, 7 runs (2 atoms, 5×5×5 k-mesh): from 2 s to 3 s (both of those: bands at 32 k-points) on 4 vCPUs (Intel Xeon), summing to 15 s.", "The learned potential PET-MAD, relaxation, and quasi-harmonic phonons in supercells (2-atom unit cell): 37 s on 4 vCPUs (AMD EPYC)."]}}